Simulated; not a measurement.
{"formula": "CdP2", "space_group": "P4_32_12", "property": "Raman spectrum", "method": {"name": "harmonic modes at Γ, from force constants, Born charges and Raman tensors by perturbation theory in r²SCAN, with Placzek's formula for a powder's areas at 532 nm and 300 K, off resonance", "program": "The DFT code, with our own scripts for the modes, their symmetries and their areas", "known_error": "In our tests on 40 insulators, half of 110 measured Raman lines were met within 1.4%, and nine in ten within 7%; the line of largest area was the one that is measured strongest in 8 of 10 crystals (whose spectra we took from memory), and no efficiency was set against a measured one."}, "notes": ["Strongest means of largest area. Widths aren't calculated, and a narrow line may stand taller.", "Only a few kinds of bond are examined in naming a mode's motion, so it may also stretch others.", "Polar modes are given at their transverse frequencies, with only the Raman area that is scattered within about 15 cm⁻¹ of those. Their longitudinal and oblique waves scatter at other frequencies, and are left out of the lines, the total and the shares.", "The remaining notes are on the crystal's structure and ground state.", "The gap in r²SCAN is typically 20 to 30% too narrow, by our tests."], "caution": "Some of these results are doubtful; see the notes after them.", "structure": {"cell": {"a": 5.317, "c": 19.838}, "sites": [["Cd", "8b", 0.1264, 0.3477, 0.2016], ["P", "8b", 0.0202, 0.0231, 0.626], ["P", "8b", 0.1925, 0.7147, 0.4348]], "relaxed_in": "r²SCAN", "starting_structure": "a calculated one from the Materials Project"}, "values": {"lines_allowed_by_symmetry": 44, "strongest_line_cm-1": 90, "strongest_line_percent_of_area": 14, "strongest_line_efficiency_1e-9_per_cm_per_sr": 390, "total_efficiency_1e-9_per_cm_per_sr": 2700, "lines": [{"frequency_cm-1": 40, "symmetry": "B2", "area_percent_of_strongest": null, "kinetic_energy_and_motion": "Cd 70%, P 30%"}, {"frequency_cm-1": 40, "symmetry": "A1", "area_percent_of_strongest": null, "kinetic_energy_and_motion": "Cd 70%, P 30%"}, {"frequency_cm-1": 42, "symmetry": "B1", "area_percent_of_strongest": null, "kinetic_energy_and_motion": "Cd 69%, P 31%"}, {"frequency_cm-1": 58, "symmetry": "E", "area_percent_of_strongest": "<1", "kinetic_energy_and_motion": "Cd 74%, P 26%"}, {"frequency_cm-1": 71, "symmetry": "E", "area_percent_of_strongest": 2, "kinetic_energy_and_motion": "Cd 87%"}, {"frequency_cm-1": 73, "symmetry": "A1", "area_percent_of_strongest": 16, "kinetic_energy_and_motion": "Cd 92%"}, {"frequency_cm-1": 74, "symmetry": "B2", "area_percent_of_strongest": 8, "kinetic_energy_and_motion": "Cd 91%"}, {"frequency_cm-1": 76, "symmetry": "E", "area_percent_of_strongest": 42, "kinetic_energy_and_motion": "Cd 92%"}, {"frequency_cm-1": 80, "symmetry": "B1", "area_percent_of_strongest": "<1", "kinetic_energy_and_motion": "Cd 94%"}, {"frequency_cm-1": 85, "symmetry": "B2", "area_percent_of_strongest": 2, "kinetic_energy_and_motion": "Cd 91%"}, {"frequency_cm-1": 86, "symmetry": "E", "area_percent_of_strongest": "<1", "kinetic_energy_and_motion": "Cd 91%"}, {"frequency_cm-1": 90, "symmetry": "A1", "area_percent_of_strongest": 100, "kinetic_energy_and_motion": "Cd 92%"}, {"frequency_cm-1": 92, "symmetry": "E", "area_percent_of_strongest": 14, "kinetic_energy_and_motion": "Cd 73%, P 27%"}, {"frequency_cm-1": 104, "symmetry": "A1", "area_percent_of_strongest": 20, "kinetic_energy_and_motion": "P 85%, Cd 15%"}, {"frequency_cm-1": 117, "symmetry": "E", "area_percent_of_strongest": 9, "kinetic_energy_and_motion": "P 81%, Cd 19%"}, {"frequency_cm-1": 125, "symmetry": "B1", "area_percent_of_strongest": 13, "kinetic_energy_and_motion": "P 65%, Cd 35%"}, {"frequency_cm-1": 134, "symmetry": "B1", "area_percent_of_strongest": "<1", "kinetic_energy_and_motion": "Cd 85%, P 15%"}, {"frequency_cm-1": 173, "symmetry": "B2", "area_percent_of_strongest": "<1", "kinetic_energy_and_motion": "P 77%, Cd 23%"}, {"frequency_cm-1": 180, "symmetry": "E", "area_percent_of_strongest": "<1", "kinetic_energy_and_motion": "P 64%, Cd 36%"}, {"frequency_cm-1": 202, "symmetry": "B2", "area_percent_of_strongest": "<1", "kinetic_energy_and_motion": "P 90%"}, {"frequency_cm-1": 211, "symmetry": "E", "area_percent_of_strongest": 1, "kinetic_energy_and_motion": "P 73%, Cd 27%"}, {"frequency_cm-1": 237, "symmetry": "A1", "area_percent_of_strongest": 3, "kinetic_energy_and_motion": "P 86%"}, {"frequency_cm-1": 242, "symmetry": "E", "area_percent_of_strongest": 4, "kinetic_energy_and_motion": "P 89%"}, {"frequency_cm-1": 246, "symmetry": "B1", "area_percent_of_strongest": 1, "kinetic_energy_and_motion": "P 91%"}, {"frequency_cm-1": 291, "symmetry": "A1", "area_percent_of_strongest": 27, "kinetic_energy_and_motion": "P 93%"}, {"frequency_cm-1": 294, "symmetry": "E", "area_percent_of_strongest": 8, "kinetic_energy_and_motion": "P 93%"}, {"frequency_cm-1": 296, "symmetry": "B1", "area_percent_of_strongest": 2, "kinetic_energy_and_motion": "P 96%"}, {"frequency_cm-1": 303, "symmetry": "B2", "area_percent_of_strongest": 67, "kinetic_energy_and_motion": "P 93%"}, {"frequency_cm-1": 306, "symmetry": "E", "area_percent_of_strongest": 1, "kinetic_energy_and_motion": "P 93%"}, {"frequency_cm-1": 309, "symmetry": "E", "area_percent_of_strongest": 11, "kinetic_energy_and_motion": "P 99%"}, {"frequency_cm-1": 310, "symmetry": "B1", "area_percent_of_strongest": 12, "kinetic_energy_and_motion": "P 97%"}, {"frequency_cm-1": 322, "symmetry": "B2", "area_percent_of_strongest": 1, "kinetic_energy_and_motion": "P 92%"}, {"frequency_cm-1": 325, "symmetry": "A1", "area_percent_of_strongest": 63, "kinetic_energy_and_motion": "P 91%"}, {"frequency_cm-1": 325, "symmetry": "E", "area_percent_of_strongest": "<1", "kinetic_energy_and_motion": "P 92%"}, {"frequency_cm-1": 407, "symmetry": "A1", "area_percent_of_strongest": 8, "kinetic_energy_and_motion": "P 100%; stretches P–P"}, {"frequency_cm-1": 407, "symmetry": "E", "area_percent_of_strongest": 8, "kinetic_energy_and_motion": "P 99%; stretches P–P"}, {"frequency_cm-1": 408, "symmetry": "B1", "area_percent_of_strongest": 18, "kinetic_energy_and_motion": "P 99%; stretches P–P"}, {"frequency_cm-1": 439, "symmetry": "B2", "area_percent_of_strongest": 16, "kinetic_energy_and_motion": "P 99%; stretches P–P"}, {"frequency_cm-1": 440, "symmetry": "E", "area_percent_of_strongest": 1, "kinetic_energy_and_motion": "P 100%; stretches P–P"}, {"frequency_cm-1": 454, "symmetry": "A1", "area_percent_of_strongest": 39, "kinetic_energy_and_motion": "P 100%; stretches P–P"}, {"frequency_cm-1": 454, "symmetry": "E", "area_percent_of_strongest": 46, "kinetic_energy_and_motion": "P 100%; stretches P–P"}, {"frequency_cm-1": 455, "symmetry": "B1", "area_percent_of_strongest": 55, "kinetic_energy_and_motion": "P 100%; stretches P–P"}, {"frequency_cm-1": 458, "symmetry": "B2", "area_percent_of_strongest": 61, "kinetic_energy_and_motion": "P 100%; stretches P–P"}, {"frequency_cm-1": 463, "symmetry": "E", "area_percent_of_strongest": 25, "kinetic_energy_and_motion": "P 100%; stretches P–P"}], "optical_modes_by_where_symmetry_allows_them": {"Raman": "9A1 + 9B1 + 9B2", "infrared": "8A2", "Raman and infrared": "17E"}, "mean_electronic_permittivity": 8.88}, "measured": ["Measured on CdP2 (tetragonal): electronic permittivity 7.7 (single crystal, along c, 300 K, infrared reflectivity oscillator fit).", "Measured on CdP2 (tetragonal): electronic permittivity 8.1 (single crystal, in the basal plane, 300 K, infrared reflectivity oscillator fit)."], "ground_state": {"method": "r²SCAN", "program": "dft", "energy_above_hull_meV_per_atom": 0, "magnetic_order": "none"}, "notes_on_the_results": {"notes": ["Its lines under 50 cm⁻¹ aren't counted among the strongest, in the shares or in the efficiencies. They lie close to the laser's own line, and their areas go nearly as the inverse square of an unsure frequency. As calculated, and in percent of the strongest line above 50 cm⁻¹, those areas are under 1 at 40, 187 at 40 and under 1 at 42 cm⁻¹.", "The line at 303 cm⁻¹ is 67% as strong as the strongest, so the calculation's error could make them change places.", "In the vibration at 90 cm⁻¹, with the largest move of an atom taken as 0.1 Å, the first-order changes of length include −0.04 to +0.04 Å for Cd–P (2.55 to 2.60 Å long, and changing most at 2.55).", "For the three strongest lines above 50 cm⁻¹, the sites with at least 15% of the kinetic energy are: Cd (92%) in the A1 line at 90 cm⁻¹; P1 (66%) and P2 (27%) in the B2 line at 303 cm⁻¹; P2 (56%) and P1 (35%) in the A1 line at 325 cm⁻¹. An element's sites are numbered in the structure's order.", "With a least direct gap of only 1.80 eV in r²SCAN, the Raman strengths are rough, and in our test a gap of 1.2 eV gave ZnO the wrong strongest line. They grow fast as a gap narrows, so any error in the gap shows in them, and a laser of 2.33 eV that is near the real gap, or above it, gives other strengths, by resonance.", "A separate calculation of its harmonic spectrum, by frozen waves, found no imaginary mode at its own wavevectors."]}, "run_times": {"this_property": ["r²SCAN DFPT Γ-point phonons, permittivity and Born charges with their ground state (24 atoms, 32 k-points, further k-points of its own for the field's response): 2.2 min on 16 vCPUs (AMD EPYC).", "r²SCAN DFPT Raman tensors and χ⁽²⁾ with their ground state (24 atoms, 18 k-points, 98-point k-mesh for the density and further k-points of its own for the field's response): 10 min on 16 vCPUs (AMD EPYC).", "Together these used 3.3 vCPU-hours."]}}